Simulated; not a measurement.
{"formula": "TmCuPb", "space_group": "P6_3mc", "property": "band gap", "method": {"name": "HSE06, without phonons or spin–orbit coupling", "program": "our DFT code", "known_error": "In our tests HSE06 closed several narrow gaps, of up to 0.3 eV, and an optical one of 0.75 eV. A zero can also be false where the real crystal has a lower symmetry."}, "notes": ["The remaining notes are on the crystal's structure and ground state.", "A real form can lie above another if it is made at high pressure or temperature. DFT can also misrank two forms, as r²SCAN puts rutile above anatase, and hcp Co above bcc.", "Tm is calculated as trivalent, with its 4f electrons held in the core, so their moment and levels are left out. Its PAW file is pslibrary's, regenerated with an added f projector that was set by agreement with VASP.", "The ground state's values with spin–orbit coupling are our DFT code's without it, plus the changes that VASP finds in r²SCAN, since our DFT code can't add it with our PAW files that hold 4f electrons in the core."], "values": {"band_gap_eV": 0.0}, "structure": {"cell": {"a": 4.533, "c": 7.281}, "sites": [["Tm", "2a", 0, 0, 0], ["Cu", "2b", "1/3", "2/3", 0.1648], ["Pb", "2b", "1/3", "2/3", 0.7692]], "relaxed_in": "r²SCAN", "starting_structure": "a calculated one from the Materials Project"}, "ground_state": {"method": "r²SCAN", "program": "our DFT code", "energy_above_hull_meV_per_atom": 30, "band_gap_eV": 0.0, "band_gap_with_spin_orbit_eV": 0.0, "magnetic_order_without_4f_moments": "none"}, "notes_on_the_results": {"notes": ["The remaining notes are on the crystal's structure and ground state.", "The crystal lies 30 meV per atom above another structure of this formula, one from OQMD in space group F-43m."]}, "run_times": {"this_property": ["Our DFT code, HSE06 single point with band energies (6 atoms, 144 k-points, bands at 1 k-point): 36 s on 16 vCPUs (AMD EPYC)."]}}